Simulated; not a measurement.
{"formula": "Li2IrO3", "space_group": "C2/m", "property": "the optical frequencies, with the atoms that move in each", "method": {"name": "lattice dynamics at Γ, starting from the crystal as relaxed in MS2", "program": "VASP 6.6.1", "run_in": "MS2", "as_run": ["VASP calculated the vibrations at Γ from displacements in MS2, for the relaxed crystal, in its magnetic order."], "in_general": "The harmonic frequencies at the zone centre of the primitive cell are calculated in the ground state's own method and magnetic order, for a metal or an insulator. They leave out the longitudinal shift, anharmonicity and the rest of the zone, so they can't show that a crystal is stable. Against 15 or more crystals' measurements, r²SCAN's and HSE06's highest frequency was typically 2 or 3% off, more if soft. Our DFT code gives the force constants, or VASP the forces on displaced atoms, from which our own scripts take them. The scripts impose the crystal's symmetry and the acoustic sum rule, and find the modes.", "caveats": ["The ground state's runs didn't search the filling of the open d or f shell, so a state of lower energy, perhaps with a gap, may have been missed."]}, "notes": ["VASP calculated the vibrations at Γ from displacements in MS2, for the relaxed crystal, in its magnetic order."], "values": {"lowest_optical_vibration_at_Γ_in_cm⁻¹": 115, "highest_vibration_at_Γ_without_the_longitudinal_shift_in_cm⁻¹": 627}, "structure": {"cell": {"a": 4.95, "b": 8.923, "c": 5.091, "beta": 108.41}, "sites": [["Li", "2a", 0, 0, 0], ["Li", "2d", 0, 0.5, 0.5], ["Li", "4g", 0, 0.3392, 0], ["Ir", "4h", 0, 0.1703, 0.5], ["O", "4i", 0.2294, 0, 0.7277], ["O", "8j", 0.2499, 0.1685, 0.2558]], "relaxed_in": "MS2", "starting_structure": "a calculated one from the Open Quantum Materials Database"}, "notes_on_the_results": {"notes": ["Optical vibrations at Γ in cm⁻¹, each with the element that has the largest share of its kinetic energy: 115 (86% Ir), 166 (92% Ir), 182 (95% Li), 205 (85% Ir), 211 (91% Li), 245 (86% Li), 279 (83% O), 280 (94% O), 294 (92% Li), 295 (51% Li), 315 (59% O), 321 (86% O), 321 (95% Li), 328 (93% Li), 342 (98% Li), 346 (78% O), 358 (75% Li), 379 (90% Li), 394 (95% O), 397 (87% Li), 452 (82% Li), 454 (91% O), 487 (97% O), 504 (81% O), 506 (85% O), 508 (73% O), 525 (95% O), 539 (93% O), 541 (100% O), 547 (94% O), 557 (64% O), 568 (99% O), 627 (100% O).", "Each element's frequency in cm⁻¹, if one of its atoms moved in every primitive cell, all in step, with the other atoms held, as a root mean square over sites and directions: Li 334, Ir 223 and O 456. The root mean square of all the frequencies at Γ, with the three acoustic ones as zero, is 387 cm⁻¹."]}, "run_times": {"this_calculation": ["VASP, MS2 forces in one displaced cell for Γ phonons, 26 runs (12 atoms, 864 k-points, spin-polarised): 15 to 66 min each on 16 vCPUs, summing to 17 h."]}}